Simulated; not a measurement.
{"film": "Rh", "face": "Rh(111)", "precursor": "Rh(EtCp)(CO)2", "co_reactants": ["N2O"], "abbreviations": {"EtCpH": "1-ethylcyclopentadiene, C7H10", "EtCp": "ethylcyclopentadienyl, C7H9"}, "about": "A calculated cycle of thermal atomic layer deposition (ALD), in growth on one face of the film itself, so it says nothing of nucleation on another material. Its values are calculated, and use a measurement only where they say so. The precursor and the process may never have been tried, and volatility wasn't calculated. * marks an adsorbed species, (g) a gas and (s) a solid. Formulas show which atoms are joined, and no multiple bonds.", "caveat": "In rev-vdW-DF2's tests of this slab with Cl, CO and an adatom, a finer k-mesh than the energies' moved an energy of adsorption by up to 0.01 eV (0.6%), a wider cell (where the site was the same) by 0.04 eV (2.1%), and more held layers by 0.06 eV (3.0%), where the percentages are of those energies' mean size. The clean slab has no moment in rev-vdW-DF2, but r²SCAN+rVV10 has a magnetic state that is 3 meV an atom lower, which isn't used.", "series": ["Thermal ALD on Rh(111) with N2O, in which the metal's precursor changes", "Thermal ALD on Rh(111) from Rh(EtCp)(CO)2, in which the co-reactant changes", "Thermal ALD from Rh(EtCp)(CO)2 and N2O, in which the film or its face changes"], "conditions": "Rh(EtCp)(CO)2 at 10 Pa for 2 s, then N2O at 100 Pa for 10 s, each followed by 5 s in vacuum.", "method": {"slab": "The slab was cut from the crystal at rev-vdW-DF2's lattice (a = 3.811 Å), and is 6.6 Å thick, with its lowest 50% of atoms held.", "dft": "Plane-wave PAW DFT in our DFT code. Each adsorbed fragment and each step was calculated alone on a slab about 11 to 14 Å wide. Learned potentials proposed poses and paths, and rev-vdW-DF2 gave the structures and the adsorbates' harmonic vibrations. r²SCAN+rVV10, optB88-vdW and RPBE are single points on those. optB88-vdW is close kin to rev-vdW-DF2, so their agreement shows little. RPBE has no dispersion, and can leave a molecule unbound on those structures, which acts as a false barrier to its landing, so its kinetics means little for bulky precursors.", "network": "The steps were listed by rule: the loss of each ligand, the scissions of small fragments, chosen transfers of H and of ligands, and the ways to volatile products. A step outside that list may be faster. A metal complex or silane that any of our cycles doses is taken only in the pose in which it lands, even where a step makes it on the face. Some have a form that is lower by 0.2 to about 2 eV, so such a step can be far too slow. A larger ligand breaks down only by the one or two routes that a rough search with the learned potential PET-MAD found easiest, and takes H in one order. That choice matters: for one Ru precursor, adding other cycles' carbon fragments cut the growth 7 to 600 times, and the precursor's own deposition thousands of times.", "rates": "Harmonic transition-state theory, on the adsorbates' own modes less a saddle's lowest, with those under 50 cm⁻¹ raised to that, and ideal gases with their full entropy. There's no tunnelling, and equivalent paths count once. Diffusion and a molecule's landing in its adsorbed state are assumed to have no barrier. An atom joins or leaves a solid, with no barrier, as a bare adatom. On a flat face a lone one usually lies well above the solid, so the last ligand may leave more easily at a real step or island. A metal atom can also do so with one of the face's O, as at a kink, and in a further run with one halogen. Either can give etching, which may or may not be real. Where DFT's layers of a compound film's own elements, or of Al or Zn, gather into islands, atoms also pass straight between those and the solids, which can speed etching as well as growth, though a step's values are a lone adatom's. Other atoms first have to leave theirs.", "simulation": "Our own mean-field rate equations, with 15 sites a nm² and nothing fitted to measurements, ran from the clean face for up to 100 cycles. Residues can go on building up for thousands, so even a growth that isn't marked as still changing may later fall, or stop. By-products never return, one with a metal, Si or B but no C or H leaves no faster than its vapour pressure in that functional allows (where it isn't also a reactant, and the calculated solids and 100 Pa of O2 can make it up; RPBE's is often many powers of ten above the others', and can give false etching), and the face keeps its structure. In a cycle, residues stay on top and block the face, and a solid that their chemical potentials favour is only noted. The precursor was also run by itself, on the steps that all its cycles on this face share, and once more with its metal's carbides, nitrides, oxides and phosphides free to grow and one atomic layer of the film within reach. Any carbon of its own can also become graphite, with no barrier, in a third such run, and in no other. In those three its own O, and its N except on a nitride, are crowded as its other fragments are. No other solid has a surface of its own, so the model can miss the growth of an oxide that ends a real window. The cycles ended sooner only where they repeated exactly, or were very slow to integrate. Any others are marked as still changing if their deposit varied by over 5% plus 0.005 atoms a nm² in the last 30, unless they swing. A swing's mean can depend on the time steps. Bare foreign adatoms that are under 1e-20 a site name no solid, unless the face also holds islands of them, or bare carbon chains.", "crowding": "A fragment's binding weakens as in DFT's layers of it, or of one with the same two or more atoms other than H, and steeply beyond the densest, which a small cell can make too sharp for a large ligand. Any other, and NH3, is raised by the layer's spreading pressure times its van der Waals footprint, and if it's volatile by at most its binding. Any attraction in DFT's layers is left out, unless single atoms gather into islands. A gas with a calculated vapour pressure counts as volatile above 1e-4 Pa, a sharp switch that can itself start or stop the growth. Only this cycle's own layers lend their curves, so another cycle on this face may crowd the same fragment differently. A molecule that may lie on top of the layer takes almost no room, so one that evaporates slowly can pile up past a layer. A metal complex's saddle is raised as its reactants are, and any other by the mean of its two sides. There are no hydrogen bonds between unlike species, so NH3 and H2O are hindered too much. In 5678 of our rev-vdW-DF2 calculations of a fragment or a saddle in a layer of another, made after this rule was chosen, the mean rise was 0.52 eV, and 0.80 eV by this rule, whose mean error was 0.50 eV (77% of the rises' mean size). 40% of those layers were of O, CO, Cl or F, and 75% on pure metals. A full layer can jam, since a step's products need their whole size in it, which can give a false lack of growth. Growth can be very sensitive to those sizes: making one residue 7% smaller cut one cycle's a hundredfold, and giving fragments that differ only in H their own sizes, in place of one, moved some onsets by over 200 K, in several functionals alike. The model also assumes that H crowds only H, that bare metal atoms crowd only each other, that a co-reactant's own O, N, halogen, Si, B, Al or Zn species crowd only each other (but for O beside a halide or oxide precursor), and that all the rest crowd each other. In DFT's layers those groups do crowd each other. The assumption stands in for a real layer's defects and for reactions on top of it, so the groups' amounts can add up to more than a real face holds. One further run has a single group. Where a layer was calculated in two cells, and its lone fragment binds more strongly in the wider one than in the narrower, that gain counts as part of the crowding here, also for the fragments that take its curve, and so isn't in the printed steps."}, "checks_against_measurements": ["This model missed our pass mark against published processes (70% of each outcome right, and temperatures within 50 K, better than guessing their median and 75% in order). So did an earlier version, whose cases guided its changes. It ran at its own doses, on flat faces, and is fitted to no case, but wasn't built blind to any. Growth counted, self-limited or not, at any temperature that the paper tried, unless one foreign solid stayed favoured. The figures are rev-vdW-DF2's. Its new cases are too few for a pass. Of 6 processes that grew the metal, it grew it in 3, but all of those are just old cases with one more dose. In 6 that grew an oxide or a nitride, it grew no metal, but nothing else either. For 7 precursors, its temperatures of decomposition were a mean 219 K from the published ones (42% of the absolute temperature; +162 K with its sign), or 120 K (23%; +40 K) if their carbon can become graphite, against 85 K for guessing their median. Many of the published ones are only upper bounds, and one is disputed. On the old cases, which are no test of the changes, it grew the metal in 19 of the 24 that did (RPBE in 4, and rev-vdW-DF2 in 2 if every adsorbate crowds every other), and wrongly in 3 of the 11 that didn't. It was off by 78 K (16%; +58 K) in 18 lowest reported temperatures of growth, against 47 K for guessing, and by 267 K (50%; +255 K) in 8 of decomposition, or 126 K (24%; +37 K) with graphite, against 86 K. Temperatures outside 50 to 650 °C count as those ends, and without graphite 9 of the 15 precursors didn't decompose below 650 °C. Most of the processes that grew the metal burn the ligands of Ru, Rh or Ir, and none confirms the model's growth from a chloride, or of a silicide or an aluminide.", "Against the tabulated enthalpies of 26 whole reactions of 12 precursors (halides, carbonyls and RuO₄), for each molecule of precursor, the mean absolute error was 1.57 eV (47% of the mean size) in rev-vdW-DF2, 1.59 (47%) in r²SCAN+rVV10, 1.94 (57%) in optB88-vdW and 1.76 (52%) in RPBE. Every one was too far uphill in every method, so the methods' spread doesn't show this error. VASP repeated three of them in all but RPBE, and was a further 0.05 to 0.36 eV uphill (2% to 13% of the error). In rev-vdW-DF2, 93 differences between them of over 0.3 eV (5.1 on average) were 15% off, and 95% had the right sign. So rev-vdW-DF2 missed our pass mark (0.5 eV and 15%). For 3 that burn two precursors' ligands, the mean absolute error was 5.53 eV (8.9% of the mean size) in rev-vdW-DF2, 4.46 (7.1%) in r²SCAN+rVV10, 5.67 (9.1%) in optB88-vdW and 4.88 (7.8%) in RPBE. So rev-vdW-DF2 missed our pass mark (the same).", "Against 15 barriers of small molecules on Ru, Rh, Ir and NiAl, derived from measurements (three are those of functionals that match molecular beams, one of them RPBE), the mean absolute error was 0.41 eV (46% of the mean size) in rev-vdW-DF2, 0.50 (55%) in r²SCAN+rVV10, 0.35 (39%) in optB88-vdW and 0.16 (18%) in RPBE. On average rev-vdW-DF2 put the 7 from the gas 0.56 eV (77%) too low, the 5 splittings on the surface 0.29 eV (31%) too low and the 3 recombinations 0.28 eV (22%) too high. In rev-vdW-DF2, 29 differences between them of over 0.2 eV (0.87 on average) were 58% off, and 86% had the right sign. So rev-vdW-DF2 missed our pass mark (0.2 eV and 25%, with differences under 50% off and 85% right in sign). RPBE met it. Trends between faces are barely tested. No measured case had a halogen, a precursor or a large ligand, or was on Mo or a silicide.", "Against 9 binding energies of H, O and small molecules on Ru, Rh and Ir, derived from measurements, the mean absolute error was 0.33 eV (29% of the mean size) in rev-vdW-DF2, 0.49 (43%) in r²SCAN+rVV10, 0.33 (29%) in optB88-vdW and 0.29 (25%) in RPBE. In rev-vdW-DF2, all of them were too strong. RPBE's error is mostly that of NH₃ and two alkanes, which it binds too weakly or not at all. In rev-vdW-DF2, 7 differences between them of over 0.2 eV (0.61 on average) were 25% off, and 100% had the right sign. So rev-vdW-DF2 missed our pass mark (0.2 eV and 25%, with differences under 50% off and 85% right in sign). Trends between faces are barely tested. No measured case had a halogen, a precursor or a large ligand, or was on Mo or a compound."], "this_network": {"fragments": 110, "steps": {"with a saddle": 183, "with an estimated top": 2, "left out for want of a value": 1}, "layers": 17, "left_out": ["CH2* + O* → CH* + OH*"]}, "how_steps_are_given": "Each functional's list is the reaction energy and the barrier (electronic, in eV), and log10 of the rate constant per second at 200, 300 and 400 °C. All are for the bare face, and count from reactants that lie apart, so crowding changes them. A rate is the constant times each reactant's coverage, and a landing's is for one site at its dose's pressure. The bonds and the prefactor are rev-vdW-DF2's, and the prefactor goes with the electronic barrier at 300 °C. The lists of fastest steps rank only scissions, chosen transfers and desorption, and not additions or most other reverse steps, which may be faster.", "cycle": {"simulation": "rev-vdW-DF2's at 350 °C", "outcome": "self-limited growth", "its last cycle's balance for each Rh atom, to two figures, without traces but with side reactions, which an endless supply of gas can make huge": "Rh(EtCp)(CO)2(g) + 11 N2O(g) → Rh(s) + 0.34 cyclo[C(CHCH3)CHCHCHCH](g) + 5.1 CO2(g) + 0.091 HCN(g) + 1.4 CO(g) + 1.9 H2(g) + 11 N2(g) + 0.11 NO(g) + 1.2 H2O(g)", "doubt": "For its gases to leave at 350 °C, the model's crowding has to weaken their binding: cyclo[C(CHCH3)CHCHCHCH]'s by at least 1.1 eV. On a real face they may stay, or react in another way.", "route": "One closed route along that cycle's net flows, for one unit of Rh. Others run beside it, so its net reaction needn't be the balance.", "net": {"reaction": "Rh(EtCp)(CO)2(g) + 2 N2O(g) → Rh(s) + cyclo[C(CHCH3)CHCHCHCH](g) + 2 CO2(g) + 1/2 H2(g) + 2 N2(g)", "electronic energy, and free energy at 200, 300 and 400 °C with each gas at 1 bar, in eV": {"rev-vdW-DF2": [-4.4, -6.22, -6.56, -6.89], "r²SCAN+rVV10": [-4.49, -6.32, -6.65, -6.99], "optB88-vdW": [-4.58, -6.41, -6.74, -7.08], "RPBE": [-4.51, -6.34, -6.67, -7.01]}, "agreement": "The functionals agree on the sign at 300 °C, where they differ by up to 0.18 eV, or 3% of its mean size.", "by_other_methods": {"about": "Enthalpy at 298 K, partly from measurement. The gases and the solid's free atoms are in each method, in Gaussians, with rev-vdW-DF2's vibrations. The atoms condense by their elements' measured enthalpies of sublimation (CRC Handbook, 2000), and a compound forms from its elements in rev-vdW-DF2. It has no spin–orbit coupling, whose lowering of a heavy atom would put deposition further downhill. No rate or simulation uses it. Against the tabulated enthalpies of 12 reductions of gaseous halides and oxides by H₂, the mean absolute error was 0.46 eV (20% of the mean size) in ωB97M-V, 0.55 (23%) in ωB97M(2) and 0.35 (15%) in CCSD(T). So ωB97M-V missed our pass mark (0.5 eV and 15%). On the 26 reactions by which the slabs' methods were checked, the mean absolute error was 0.72 eV (21% of the mean size) in ωB97M-V, 0.85 (25%) in ωB97M(2) and 0.32 (9.4%) in CCSD(T). On the 3 that burn ligands, the mean absolute error was 1.68 eV (2.7% of the mean size) in ωB97M-V, 1.68 (2.7%) in ωB97M(2) and 0.32 (2.1%) in CCSD(T) (on the 1 that gave a value). No scored case had Rh or Ir.", "enthalpy_at_25_°C_eV": {"CCSD(T)": -5.71, "ωB97M-V": -6.19, "ωB97M(2)": -5.38}}}, "doses": [{"dose": "Rh(EtCp)(CO)2", "sum": "Rh(EtCp)(CO)2(g) + 2 O* → Rh(s) + cyclo[C(CHCH3)CHCHCHCH](g) + 2 CO2(g) + 1/2 H2(g)", "steps": [{"step": "Rh(EtCp)(CO)2(g) → Rh(EtCp)(CO)2*", "rev-vdW-DF2": [-3.37, 0.0, 3.7, 3.7, 3.6], "r²SCAN+rVV10": [-3.89, 0.0, 3.7, 3.7, 3.6], "optB88-vdW": [-3.41, 0.0, 3.7, 3.7, 3.6], "RPBE": [-1.35, 0.0, 3.7, 3.7, 3.6]}, {"step": "Rh(EtCp)(CO)2* → Rh(CO)2* + (EtCp)*", "note": "Its top is the highest of several saddles.", "rev-vdW-DF2": [-0.74, 0.33, 10.4, 10.8, 11.1], "r²SCAN+rVV10": [-0.96, 0.23, 11.5, 11.7, 11.9], "optB88-vdW": [-0.57, 0.37, 10.0, 10.5, 10.9], "RPBE": [-0.05, 0.88, 4.6, 6.0, 7.0], "bonds_at_the_saddle": "Rh–C 2.94 Å", "log10_prefactor": 13.7}, {"step": "(EtCp)* → cyclo[C(CHCH3)CHCHCHCH]* + H*", "rev-vdW-DF2": [-0.46, 0.34, 10.3, 10.8, 11.2], "r²SCAN+rVV10": [-0.56, 0.31, 10.7, 11.1, 11.4], "optB88-vdW": [-0.39, 0.43, 9.4, 10.1, 10.5], "RPBE": [-0.27, 0.48, 8.9, 9.7, 10.2], "bonds_at_the_saddle": "C–H 1.42 Å", "log10_prefactor": 13.8}, {"step": "cyclo[C(CHCH3)CHCHCHCH]* → cyclo[C(CHCH3)CHCHCHCH](g)", "rev-vdW-DF2": [3.64, 3.64, -19.2, -12.5, -7.9], "r²SCAN+rVV10": [4.16, 4.16, -24.9, -17.2, -11.8], "optB88-vdW": [3.5, 3.5, -17.7, -11.3, -6.8], "RPBE": [1.64, 1.64, 2.0, 5.0, 7.1], "log10_prefactor": 19.4}, {"step": "Rh(CO)2* → Rh(CO)* + CO*", "rev-vdW-DF2": [0.16, 0.29, 10.0, 10.6, 11.0], "r²SCAN+rVV10": [0.25, 0.35, 9.4, 10.1, 10.5], "optB88-vdW": [0.13, 0.24, 10.6, 11.0, 11.4], "RPBE": [0.0, 0.12, 11.8, 12.0, 12.2], "bonds_at_the_saddle": "Rh–O 3.14 Å", "log10_prefactor": 13.1}, {"step": "Rh(CO)* → Rh* + CO*", "rev-vdW-DF2": [0.14, 0.35, 9.2, 9.9, 10.3], "r²SCAN+rVV10": [0.17, 0.31, 9.6, 10.2, 10.6], "optB88-vdW": [0.18, 0.34, 9.3, 9.9, 10.4], "RPBE": [0.25, 0.42, 8.5, 9.3, 9.8], "bonds_at_the_saddle": "Rh–C 2.54 Å", "log10_prefactor": 12.9}, {"step": "CO* + O* → CO2*", "times": "2", "rev-vdW-DF2": [0.95, 1.43, -2.1, 0.6, 2.5], "r²SCAN+rVV10": [1.12, 1.54, -3.2, -0.3, 1.7], "optB88-vdW": [0.86, 1.39, -1.6, 1.0, 2.9], "RPBE": [0.38, 1.36, -1.2, 1.3, 3.1], "bonds_at_the_saddle": "O–C 1.78 Å", "log10_prefactor": 13.2}, {"step": "CO2* → CO2(g)", "times": "2", "rev-vdW-DF2": [0.17, 0.17, 12.3, 12.4, 12.5], "r²SCAN+rVV10": [0.27, 0.27, 11.3, 11.6, 11.8], "optB88-vdW": [0.23, 0.23, 11.7, 11.9, 12.1], "RPBE": [-0.11, 0.0, 13.0, 13.1, 13.1], "log10_prefactor": 14.0}, {"step": "2 H* → H2*, with no saddle by assumption", "times": "1/2", "note": "Many starts of H2* fell apart as they relaxed on the learned potential PET-MAD, so the simulation lets it split and rejoin with no saddle, beside any path that has one. DFT didn't test that.", "reaction_energy_eV": {"rev-vdW-DF2": 0.57, "r²SCAN+rVV10": 0.62, "optB88-vdW": 0.53, "RPBE": 0.53}}, {"step": "H2* → H2(g)", "times": "1/2", "rev-vdW-DF2": [0.47, 0.47, 9.4, 10.2, 10.7], "r²SCAN+rVV10": [0.65, 0.65, 7.4, 8.6, 9.3], "optB88-vdW": [0.39, 0.39, 10.3, 10.9, 11.3], "RPBE": [0.22, 0.22, 12.0, 12.3, 12.6], "log10_prefactor": 14.3}, {"step": "Rh* → Rh(s)", "reaction_energy_eV": {"rev-vdW-DF2": -1.55, "r²SCAN+rVV10": -1.62, "optB88-vdW": -1.47, "RPBE": -1.36}}]}, {"dose": "N2O", "sum": "2 N2O(g) → 2 N2(g) + 2 O*", "steps": [{"step": "N2O(g) → N2O*", "times": "2", "rev-vdW-DF2": [-0.6, 0.0, 5.1, 5.0, 5.0], "r²SCAN+rVV10": [-0.79, 0.0, 5.1, 5.0, 5.0], "optB88-vdW": [-0.57, 0.0, 5.1, 5.0, 5.0], "RPBE": [0.22, 0.22, -0.8, -0.3, 0.1]}, {"step": "N2O* → N2* + O*", "times": "2", "rev-vdW-DF2": [-2.52, 0.21, 11.7, 12.1, 12.3], "r²SCAN+rVV10": [-2.7, 0.24, 11.3, 11.8, 12.1], "optB88-vdW": [-2.65, 0.1, 12.8, 13.0, 13.1], "RPBE": [-2.58, 0.17, 12.1, 12.4, 12.6], "bonds_at_the_saddle": "N–O 1.54 Å", "log10_prefactor": 13.9}, {"step": "N2* → N2(g)", "times": "2", "rev-vdW-DF2": [0.64, 0.64, 9.1, 10.1, 10.8], "r²SCAN+rVV10": [0.76, 0.76, 7.8, 9.0, 9.9], "optB88-vdW": [0.63, 0.63, 9.2, 10.2, 10.9], "RPBE": [0.21, 0.21, 13.0, 13.1, 13.1], "log10_prefactor": 15.7}]}]}, "competing_reactions": {"fastest_steps_of_each_reactant_and_ligand": {"Rh(EtCp)(CO)2*": [{"step": "Rh(EtCp)(CO)2* → Rh(EtCp)(CO)* + CO*", "rev-vdW-DF2": [-0.55, 0.04, 12.6, 12.6, 12.7], "r²SCAN+rVV10": [-0.57, 0.02, 12.8, 12.8, 12.8], "optB88-vdW": [-0.49, 0.04, 12.6, 12.6, 12.7], "RPBE": [-0.53, 0.1, 11.9, 12.1, 12.2], "bonds_at_the_saddle": "Rh–C 2.46 Å", "log10_prefactor": 13.0}, {"step": "Rh(EtCp)(CO)2* → Rh(CO)2* + (EtCp)*", "values": "as above"}, {"step": "Rh(EtCp)(CO)2* → Rh(cyclo[C(CHCH3)CHCHCHCH])(CO)2* + H*", "rev-vdW-DF2": [-0.81, 0.53, 8.9, 9.6, 10.1], "r²SCAN+rVV10": [-1.08, 0.5, 9.3, 9.9, 10.4], "optB88-vdW": [-0.56, 0.62, 8.0, 8.9, 9.5], "RPBE": [0.07, 0.83, 5.7, 7.0, 7.9], "bonds_at_the_saddle": "C–H 1.57 Å", "log10_prefactor": 14.3}, {"step": "Rh(EtCp)(CO)2* → Rh(EtCp)(CO)2(g)", "rev-vdW-DF2": [3.37, 3.37, -16.7, -10.5, -6.2], "r²SCAN+rVV10": [3.89, 3.89, -22.2, -15.1, -10.1], "optB88-vdW": [3.41, 3.41, -17.1, -10.9, -6.5], "RPBE": [1.35, 1.35, 4.8, 7.2, 8.9], "log10_prefactor": 19.1}], "N2O*": [{"step": "N2O* → N2* + O*", "values": "as above"}, {"step": "N2O* → N2O(g)", "rev-vdW-DF2": [0.6, 0.6, 10.1, 11.2, 11.9], "r²SCAN+rVV10": [0.79, 0.79, 8.1, 9.5, 10.5], "optB88-vdW": [0.57, 0.57, 10.4, 11.4, 12.1], "RPBE": [-0.22, 0.0, 13.0, 13.1, 13.1], "log10_prefactor": 16.5}, {"step": "N2O* → NO* + N*", "rev-vdW-DF2": [-1.91, 0.2, 10.8, 11.1, 11.3], "r²SCAN+rVV10": [-2.05, 0.16, 11.2, 11.4, 11.6], "optB88-vdW": [-1.86, 0.19, 10.8, 11.1, 11.3], "RPBE": [-1.74, 0.37, 8.9, 9.6, 10.0], "bonds_at_the_saddle": "N–N 1.62 Å", "log10_prefactor": 12.8}], "(EtCp)*": [{"step": "(EtCp)* → cyclo[C(CHCH3)CHCHCHCH]* + H*", "values": "as above"}, {"step": "(EtCp)* + O* → cyclo[C(CHCH3)CHCHCHCH]* + OH*", "rev-vdW-DF2": [-0.17, 1.08, 2.7, 4.5, 5.8], "r²SCAN+rVV10": [-0.27, 1.16, 1.8, 3.8, 5.2], "optB88-vdW": [-0.14, 1.08, 2.7, 4.5, 5.8], "RPBE": [0.03, 1.02, 3.3, 5.0, 6.2], "bonds_at_the_saddle": "C–H 1.44 Å, H–O 1.14 Å", "log10_prefactor": 14.0}], "CO*": [{"step": "CO* → CO(g)", "rev-vdW-DF2": [2.1, 2.1, -5.7, -1.9, 0.7], "r²SCAN+rVV10": [2.3, 2.3, -7.8, -3.7, -0.8], "optB88-vdW": [2.0, 2.0, -4.6, -1.0, 1.5], "RPBE": [1.58, 1.58, -0.2, 2.7, 4.6], "log10_prefactor": 16.6}, {"step": "CO* → C* + O*", "rev-vdW-DF2": [0.96, 2.8, -16.9, -11.8, -8.2], "r²SCAN+rVV10": [0.79, 2.83, -17.2, -12.1, -8.4], "optB88-vdW": [1.0, 2.84, -17.4, -12.2, -8.5], "RPBE": [1.24, 3.04, -19.5, -13.9, -10.0], "bonds_at_the_saddle": "C–O 1.86 Å", "log10_prefactor": 12.8}]}, "the_precursor_alone": {"about": "One dose and purge of the precursor on the clean face at 400 °C, in rev-vdW-DF2's simulation.", "gases_given_off_less_taken_up_per_nm2": {"H2(g)": 9.5, "CO(g)": 9.3, "Rh(EtCp)(CO)2(g)": -4.7, "cyclo[C(CHCH3)CHCHCHCH](g)": 1.8}, "left_on_each_nm2": {"CCHCHC(C)CHC*": 2.9}, "one_of_its_routes": "Rh(EtCp)(CO)2(g) → Rh(s) + cyclo[C(CHCH3)CHCHCHCH](g) + 2 CO(g) + 1/2 H2(g)", "steps": [{"step": "Rh(EtCp)(CO)2(g) → Rh(EtCp)(CO)2*", "values": "as above"}, {"step": "Rh(EtCp)(CO)2* → Rh(EtCp)(CO)* + CO*", "values": "as above"}, {"step": "Rh(EtCp)(CO)* → Rh(EtCp)* + CO*", "rev-vdW-DF2": [-0.06, 0.11, 11.5, 11.7, 11.9], "r²SCAN+rVV10": [-0.08, 0.08, 11.8, 12.0, 12.1], "optB88-vdW": [-0.01, 0.1, 11.6, 11.8, 12.0], "RPBE": [-0.15, 0.06, 12.0, 12.1, 12.2], "bonds_at_the_saddle": "Rh–C 2.71 Å", "log10_prefactor": 12.7}, {"step": "Rh(EtCp)* → Rh(cyclo[C(CHCH3)CHCHCHCH])* + H*", "rev-vdW-DF2": [-0.28, 0.82, 5.4, 6.6, 7.5], "r²SCAN+rVV10": [-0.47, 0.79, 5.7, 6.9, 7.7], "optB88-vdW": [-0.08, 0.92, 4.3, 5.7, 6.8], "RPBE": [0.58, 1.18, 1.5, 3.4, 4.8], "bonds_at_the_saddle": "C–H 1.57 Å", "log10_prefactor": 13.8}, {"step": "Rh(cyclo[C(CHCH3)CHCHCHCH])* → Rh* + cyclo[C(CHCH3)CHCHCHCH]*", "rev-vdW-DF2": [-0.01, 0.33, 9.3, 9.9, 10.3], "r²SCAN+rVV10": [0.01, 0.34, 9.1, 9.8, 10.2], "optB88-vdW": [-0.06, 0.29, 9.7, 10.2, 10.6], "RPBE": [0.03, 0.44, 8.1, 8.9, 9.4], "bonds_at_the_saddle": "Rh–C 2.57 Å", "log10_prefactor": 12.7}, {"step": "cyclo[C(CHCH3)CHCHCHCH]* → cyclo[C(CHCH3)CHCHCHCH](g)", "values": "as above"}, {"step": "CO* → CO(g)", "times": "2", "values": "as above"}, {"step": "2 H* → H2*, with no saddle by assumption", "times": "1/2", "values": "as above"}, {"step": "H2* → H2(g)", "times": "1/2", "values": "as above"}, {"step": "Rh* → Rh(s)", "values": "as above"}]}, "by_thermodynamics": {"about": "Each reactant's most favourable overall reaction by itself or with the film, whatever its rate, among the calculated solids and this network's gases, by rev-vdW-DF2's free energy at 300 °C.", "Rh(EtCp)(CO)2": {"reaction": "Rh(EtCp)(CO)2(g) → Rh(s) + 23/4 C(s) + CO2(g) + 9/4 CH4(g)", "electronic energy, and free energy at 200, 300 and 400 °C with each gas at 1 bar, in eV": {"rev-vdW-DF2": [-3.59, -4.76, -4.98, -5.18], "r²SCAN+rVV10": [-3.7, -4.86, -5.08, -5.29], "optB88-vdW": [-3.64, -4.8, -5.02, -5.23], "RPBE": [-2.69, -3.86, -4.08, -4.28]}, "agreement": "The functionals agree on the sign at 300 °C, where they differ by up to 1.00 eV, or 21% of its mean size."}, "N2O": {"reaction": "1/2 Rh(s) + N2O(g) → 1/2 RhO2(s) + N2(g)", "electronic energy, and free energy at 200, 300 and 400 °C with each gas at 1 bar, in eV": {"rev-vdW-DF2": [-1.69, -1.63, -1.61, -1.59], "r²SCAN+rVV10": [-1.93, -1.86, -1.84, -1.83], "optB88-vdW": [-1.89, -1.82, -1.8, -1.79], "RPBE": [-1.31, -1.25, -1.23, -1.21]}, "agreement": "The functionals agree on the sign at 300 °C, where they differ by up to 0.61 eV, or 38% of its mean size."}}, "decomposition_in_the_gas": {"method": "Single points in Gaussian bases in our DFT code, on PBE0-D3(BJ) structures, for the single steps that a search with the learned potential OrbMol-v2 found likeliest. Saddles have transition-state theory's rates, and bonds that break without one a ceiling, from rejoining at every collision. The rates are for 10 Pa of the vapour in 100 Pa of N2, and are forward ones alone, so less is lost where the products rejoin. Surfaces, chains and routes of several steps aren't counted, and can be far faster. Against 5 measured rates of silanes' and aluminium alkyls' eliminations at high pressure, the rates were off by a mean factor of 18.1 in ωB97M-V, 19.8 in PBE0-D3(BJ) and 86.0 in r²SCAN-D4. As free-energy barriers, in ωB97M-V, 8 differences between them of over 0.2 eV (0.68 on average) were 29% off, and 100% had the right sign. So ωB97M-V missed our pass mark (tenfold, with differences under 50% off and 85% right in sign). No transition metal's rate was checked, nor the slowing at low pressure. These rates aren't in the simulation.", "Rh(EtCp)(CO)2": {"fastest_at_400_°C": "Rh(EtCp)(CO)2 → Rh(EtCp)(CO) + CO", "log10 of a ceiling on the calculated channels' forward rate per second at 200, 300 and 400 °C": {"ωB97M-V": [-4.7, -0.7, 2.1], "PBE0-D3(BJ)": [-7.9, -3.3, -0.1], "r²SCAN-D4": [-9.3, -4.5, -1.1], "ωB97M(2)": [-7.3, -2.9, 0.3], "CCSD(T)": [-6.4, -2.1, 0.9]}}, "N2O": {"fastest_at_400_°C": "N2O → N2 + O", "doubts": ["Some of these results are doubtful; see the notes after them."], "log10 of a ceiling on the calculated channels' forward rate per second at 200, 300 and 400 °C": {"ωB97M-V": [-8.2, -5.2, -3.2], "PBE0-D3(BJ)": [-12.3, -8.5, -5.9], "r²SCAN-D4": [-14.2, -10.2, -7.3], "ωB97M(2)": [-8.5, -5.5, -3.4], "CCSD(T)": [-7.4, -4.6, -2.6]}, "notes_on_the_results": {"doubts": ["The fastest channel, N2O → N2 + O, needs a change of spin, so its real rate may be lower by many powers of ten."]}}}}, "simulated_growth": {"about": "Simulated every 25 °C. Growth is the metal's atoms a nm² in the last cycle, and counts from 0.15. It's unlimited, as in chemical vapour deposition, if it's over 30 or if a dose of the precursor by itself still deposits over a quarter as much after 200 to 1,900 s of it, on the shared steps, which lack any traps or routes that this cycle's add. That deposit may then still be changing, by tenfold or more. What one reactant deposits otherwise is named at about that share, and etching is a net loss of the metal. Such rates assume an endless supply of gas. Self-limited growth needn't be saturated, since the cycle may clear the residues that stop a reactant by itself. A window is where growth is self-limited, the metal's share of the deposit is within 9 at.% of the film's, the precursor doesn't go on depositing with its residues, and no foreign solid is named. One is named only if it's favoured at the end of every dose (in unlimited growth, of the precursor's), among the elements and the incomplete set of compounds, nearly all binary, that were calculated. The face also has to hold over one atom a nm² of each of its foreign elements, even if only in whole ligands, so a solid may be favoured within a window too. Of several, the one that gains most for each of its atoms is named, though another may be more stable. Where the cycles swing, and no solid passes that test in all of them, one that passes it in over half of them is named. Wherever growth passed those tests as self-limited, up to five cycles were also run with the precursor's dose 100 times as long, and likewise with that of any co-reactant with Al or Zn. The precursor's part of a deposit is its metal, and that co-reactant's is all the rest. Unless that part was then under 4.5 atoms a nm², or under 7.5 times the usual growth, whole runs followed with the dose 10 and 100 times as long, and one that swings gives its mean. A rise from one length to the next is steep if each usual dose's length adds over 0.15 atoms a nm², and over a quarter of the usual growth. Growth doesn't count as self-limited where that part passes 45 atoms a nm² (80 for the precursor on a metal, with a co-reactant of Si or B, or with one of Al or Zn where the precursor alone deposits under 0.15) with or after a steep rise, even if it then levels off. Where the hundredfold dose gave under 45, but over 13.5 and over 22.5 times the usual growth, a dose 1,000 times as long was run too, which counts only if its own rise is steep. All those runs start from the clean face, which a longer dose can poison sooner, so a rise can be missed. The amounts are given up to 400 °C, and not for the further runs. All four functionals put every checked deposition from a halide, a carbonyl or RuO4 too far uphill, by about half of its enthalpy's mean size, so a lack of growth, or etching, may be false even where they agree.", "doubt": "The precursor's carbon has no sink in the model's main runs, so any that stays shuts the face, and limits the growth by assumption. A lack of deposition by the precursor alone, or a window's upper end, is therefore no sign that it's stable. In the other limit, if its carbon can also become graphite with no barrier, which may be too easy, the precursor alone first goes on depositing at 325 °C in rev-vdW-DF2. Only bare C atoms and chains become graphite, so any other fragments can jam the face, and delay that by over 100 K. Growth counts as self-limited at 125 °C in RPBE, though it's unlimited at a lower temperature. Only thresholds tell the two apart, so it may still rise in step with the dose. At 225 to 250 °C in rev-vdW-DF2; 275 °C in r²SCAN+rVV10; 200 °C in optB88-vdW the cycles don't settle, but swing, and their mean is given. Such swings need the model's uniform layer, and may not be real.", "rev-vdW-DF2": {"outcomes": {"50 to 200 °C": "no growth of Rh, with solid C favoured", "225 to 250 °C": "self-limited growth, with solid C favoured", "275 to 575 °C": "self-limited growth", "600 to 650 °C": "unlimited growth, with solid C favoured"}, "°C": [100, 150, 200, 250, 300, 350, 400], "Rh in a cycle": [0, 0.028, 0.025, 1.3, 3.7, 4.4, 7.6], "Rh from the precursor alone, with no sink for its carbon": [0, 0, 0, 0.0074, 0.013, 0.021, 0.024], "Rh from the precursor alone, if its residues can form solids, and its carbon graphite, with no barrier": [0, 0, 0, 12, 17], "still_changing_in_the_last_cycle": "175 °C", "earlier_cycles_that_did_grow_where_the_last_doesn't,_if_ten_or_more": {"200 °C": 17}, "where_the_layer_swings_from_cycle_to_cycle_so_that_the_last_ones'_mean_is_given": "225 to 250 °C", "C left in broken ligands by its first dose": [15, 20, 20, 20, 20, 20, 20], "at_200_°C_where_the_cycles_give_no_growth": {"left_on_each_nm2": {"O*": 7.5, "CCHC*": 2.7, "CHCCH*": 1.2, "CCHCHC(C)CHC*": 0.77}, "most_limiting_step": "cyclo[C(CHCH3)CHCHCHCH]* → cyclo[C(CHCH3)CHCHCHCH](g), in the dose and purge of Rh(EtCp)(CO)2. Its barrier on the bare face is 3.64 eV. Made ten times faster both ways, it raises the growth a few cycles later from 0.025 to 0.093, the most of 22 tried that pile up no residue. Over the last 20 of 200 more cycles the mean growth is 0.12 with that haste, and 0.026 without."}}, "r²SCAN+rVV10": {"outcomes": {"50 to 250 °C": "no growth of Rh, with solid C favoured", "275 to 300 °C": "self-limited growth, with solid C favoured", "325 to 600 °C": "self-limited growth", "625 to 650 °C": "unlimited growth, with solid C favoured"}, "°C": [100, 150, 200, 250, 300, 350, 400], "Rh in a cycle": [0, 0, 0.0093, 0.024, 2.5, 3.1, 3.4], "Rh from the precursor alone, with no sink for its carbon": [0.0077, 0, 0, 0, 0, 0, 0], "Rh from the precursor alone, if its residues can form solids, and its carbon graphite, with no barrier": [0.0077, 0, 0, 0, 0.022, 0.068, 7.9], "where_the_layer_swings_from_cycle_to_cycle_so_that_the_last_ones'_mean_is_given": "275 °C", "C left in broken ligands by its first dose": [14, 19, 21, 21, 21, 21, 21], "at_250_°C_where_the_cycles_give_no_growth": {"left_on_each_nm2": {"O*": 7.8, "CCHC*": 3.9, "N*": 0.86, "CHCCH*": 0.76}, "most_limiting_step": "CHCCH* → CHC* + CH*, in the dose and purge of N2O. Its barrier on the bare face is 1.23 eV. Made ten times faster both ways, it raises the growth a few cycles later from 0.024 to 0.18, the most of 37 tried that pile up no residue. Over the last 20 of 200 more cycles the mean growth is 0.18 with that haste, and 0.028 without."}}, "optB88-vdW": {"°C": [100, 150, 200, 250, 300, 350, 400], "Rh in a cycle": [0, 0.72, 5.2, 11, 25, 72], "Rh from the precursor alone, with no sink for its carbon": [0.011, 0.011, 0.029, 0.028, 0.033, 0.053, 0.37], "Rh from the precursor alone, if its residues can form solids, and its carbon graphite, with no barrier": [0.011, 0.011, 0.27, 0.61, 110, 130], "atoms a nm² in a cycle with longer doses of Rh(EtCp)(CO)2": {"200 °C, where a longer dose's amounts are still changing": {"times as long": [1, 10, 100], "Rh": [0.72, 0.9, 4.5]}, "250 °C": {"times as long": [1, 10, 100], "Rh": [5.2, 12, 40]}, "275 °C": {"times as long": [1, 10, 100], "Rh": [7.7, 18, 63]}, "300 °C": {"times as long": [1, 10, 100], "Rh": [11, 29, 110]}, "325 °C": {"times as long": [1, 10, 100], "Rh": [15, 56, 210]}, "350 °C": {"times as long": [1, 10, 100], "Rh": [25, 110, 310]}}, "still_changing_in_the_last_cycle": "100 and 150 to 175 °C", "earlier_cycles_that_did_grow_where_the_last_doesn't,_if_ten_or_more": {"175 °C": 76}, "where_the_layer_swings_from_cycle_to_cycle_so_that_the_last_ones'_mean_is_given": "200 °C", "C left in broken ligands by its first dose": [15, 20, 20, 20, 20, 20, 20], "at_125_°C_where_the_cycles_give_no_growth": {"left_on_each_nm2": {"O*": 8.0, "CCHCHCHCCHC*": 2.2, "CCHCHC(C)CHC*": 0.34, "CCHC*": 0.3}, "most_limiting_step": "cyclo[C(CHCH3)CHCHCHCH]* → cyclo[C(CHCH3)CHCHCHCH](g), in the dose and purge of Rh(EtCp)(CO)2. Its barrier on the bare face is 3.50 eV. Made ten times faster both ways, it raises the growth a few cycles later from 0.096 to 0.3, the most of 17 tried that pile up no residue. Over the last 20 of 200 more cycles the mean growth is 0.36 with that haste, and 0.089 without."}}, "RPBE": {"outcomes": {"50 °C": "no growth of Rh, with solid C favoured", "75 to 100 °C": "unlimited growth, with solid C favoured", "125 °C": "self-limited growth, with solid C favoured", "150 to 650 °C": "unlimited growth, with solid C favoured"}, "°C": [100, 150, 200, 250, 300, 350, 400], "Rh in a cycle": [2.5, 1.1, 14, 260, 1100, 1300, 720], "Rh from the precursor alone, with no sink for its carbon": [1.1, 0.35, 7.7, 10, 9.5, 28, 70], "Rh from the precursor alone, if its residues can form solids, and its carbon graphite, with no barrier": [1.1, 0.47, 120, 1800, 3800, 13000], "atoms a nm² in a cycle with longer doses of Rh(EtCp)(CO)2": {"125 °C, where a longer dose's amounts are still changing": {"times as long": [1, 10, 100], "Rh": [4.7, 0.94, 4.4]}}, "still_changing_in_the_last_cycle": "100 to 175 °C", "C left in broken ligands by its first dose": [0.42, 4.9, 16, 16, 16, 17, 15], "at_50_°C_where_the_cycles_give_no_growth": {"left_on_each_nm2": {"CO*": 6.0, "O*": 1.8, "cyclo[C(CHC)CHCHCHCH]*": 0.54}, "most_limiting_step": "CO* → CO(g), in the dose and purge of Rh(EtCp)(CO)2. Its barrier on the bare face is 1.58 eV. Made ten times faster both ways, it raises the growth a few cycles later from 0.032 to 0.18, the most of 8 tried that pile up no residue. Over the last 20 of 200 more cycles the mean growth is 0.14 with that haste, and 0.032 without."}}, "rev-vdW-DF2, if every adsorbate crowds every other": {"50 to 250 °C": "no growth of Rh, with solid C favoured", "275 to 375 °C": "self-limited growth, with solid C favoured", "400 to 500 °C": "self-limited growth", "525 to 650 °C": "unlimited growth, with solid C favoured"}}, "one_simulated_cycle": {"about": "Cycle 6 of rev-vdW-DF2's simulation at 350 °C, on each nm². Only the largest amounts are given.", "doses": [{"dose": "Rh(EtCp)(CO)2", "gases_given_off_less_taken_up": {"H2(g)": 8.0, "CO(g)": 6.0, "Rh(EtCp)(CO)2(g)": -4.4, "CO2(g)": 3.8, "cyclo[C(CHCH3)CHCHCHCH](g)": 1.5, "H2O(g)": 1.1, "HCN(g)": 0.29}, "left_after_its_purge": {"O*": 2.4, "CCHCHC(C)CHC*": 1.5, "CCHCHCHCCHC*": 0.8, "CCHC*": 0.45, "CCHCHC*": 0.39, "CCHCCHC*": 0.084}}, {"dose": "N2O", "gases_given_off_less_taken_up": {"N2O(g)": -48, "N2(g)": 48, "CO2(g)": 19, "H2O(g)": 4.2, "NO(g)": 0.5, "CO(g)": 0.32, "H2(g)": 0.26}, "left_after_its_purge": {"O*": 8.3, "CN*": 0.29}}]}, "simulated_window_up_to_400_°C": {"rev-vdW-DF2": "275 to 400 °C", "r²SCAN+rVV10": "325 to 400 °C", "optB88-vdW": "250 to 300 °C", "RPBE": "none", "agreement": "The functionals disagree on whether there is one.", "rev-vdW-DF2, if every adsorbate crowds every other": "400 °C", "rev-vdW-DF2, if the steps whose tops weren't found have no barrier": "275 to 400 °C", "what the precursor's own deposition leaves of each window if its carbon can also become graphite with no barrier": {"rev-vdW-DF2": "275 to 325 °C", "r²SCAN+rVV10": "325 to 350 °C", "optB88-vdW": "250 to 300 °C"}, "caveat": "Within rev-vdW-DF2's window, a long dose of the precursor by itself favours solid C. It might go on decomposing on that solid, which the model can't show, so a real window may end far lower.", "solids_within_a_cycle": "At 350 °C rev-vdW-DF2 favours solid C after Rh(EtCp)(CO)2, by 0.84 eV an atom; and RhO2 after N2O, by 0.07 eV an atom. The model keeps such atoms on top, for another dose to remove, so a real film may be less pure, or that solid.", "self-limited growth, without the window's other conditions": {"rev-vdW-DF2": "225 to 400 °C", "r²SCAN+rVV10": "275 to 400 °C", "optB88-vdW": "150 and 200 to 300 °C", "RPBE": "125 °C"}}}